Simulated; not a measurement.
{"formula": "MnGa4O8", "space_group": "C2/m", "property": "band gap", "method": {"name": "HSE06, without phonons or spin–orbit coupling", "program": "dft", "known_error": "In our tests on 44 magnetic insulators of 3d metals, HSE06 missed the measured gap, mostly an edge of absorption, by 0.7 eV on average, and was usually too wide."}, "notes": ["The least direct gap is taken within one spin.", "HSE06's band edges were sought on its k-mesh, at points where the ground state's bands lie at or near their edges, and where its own levels pointed to a narrower gap. So a place that symmetry doesn't fix is usually taken from those bands, and is only rough.", "Excitations within a partly filled d shell can absorb light far below this gap.", "Coordinates of k are in the reciprocal axes of the conventional cell.", "The remaining notes are on the crystal's structure and ground state.", "r²SCAN+U can choose the wrong magnetic order, or give one to a crystal that really has none."], "caution": "The crystal's structure or ground state is in some doubt; see the notes after the results.", "values": {"band_gap_eV": 3.27, "gap_type": "between opposite spins", "valence_top_at": "Γ", "conduction_bottom_at": "near k = (0.98, 0.35, −0.53)", "least_direct_gap_eV": 3.5, "least_direct_gap_at": "near k = (0.8, 0.31, −0.6)", "sizes_of_the_largest_moments_within_atomic_spheres_μB": {"Mn": 2.63}}, "structure": {"cell": {"a": 12.173, "b": 3, "c": 9.39, "beta": 124.56}, "sites": [["Mn", "2a", 0, 0, 0], ["Ga", "4i", 0.2415, 0, 0.6395], ["Ga", "4i", 0.4647, 0, 0.2835], ["O", "4i", 0.1104, 0, 0.6968], ["O", "4i", 0.1601, 0, 0.2186], ["O", "4i", 0.3543, 0, 0.5368], ["O", "4i", 0.4398, 0, 0.07]], "relaxed_in": "r²SCAN+U (U = 1.7 eV on Mn)", "starting_structure": "a calculated one, made by putting other elements into a structure from the Materials Project or the Crystallography Open Database and relaxing it with the learned potential PET-OMat"}, "ground_state": {"method": "r²SCAN+U", "program": "dft", "energy_above_hull_meV_per_atom": 4, "band_gap_eV": 2.03, "magnetic_order": "ferromagnetic", "kind_of_order_is_decided_in_this_method": false}, "notes_on_the_results": {"notes": ["The valence top is in the minority spin, and the conduction bottom in the other.", "The remaining notes are on the crystal's structure and ground state.", "The magnetic order is undecided, since the lowest states are too close to rank with confidence."]}, "run_times": {"this_property": ["HSE06 single point with band energies (13 atoms, 54 k-points, bands at 6 k-points, spin-polarised): 32 s on 16 vCPUs (AMD EPYC)."]}}